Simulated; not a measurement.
{"what": "the Si 2p and O 1s XPS lines at a defect", "defect": "a dangling bond on Si, backed by three Si (a centre of the Pb family)", "place": "2.2 Å into the Si from interface 2, Si(110) under SiO₂", "stack": "SiO₂ on Si(110) (model 2)", "series": ["XPS lines: the dangling bonds of one stack, in a stack of SiO₂ on Si(110) (model 2)"], "model": "The clean cell has 230 atoms and is 10.9 × 11.5 Å in the plane. It repeats 20 Å of Si and 10 Å of amorphous SiO₂, with no vacuum. In the plane the Si has r²SCAN's lattice constant (a = 5.444 Å). The film is one small, fully bonded network of about 2.4 g/cm³, which stands in for the glass. The channel's atoms with one, two and three bonds to O number 5, 1 and 6 at interface 1, and 3, 2 and 6 at interface 2. The cell is one of 48 networks that were annealed by switching bonds under a model of springs, with four H atoms on chosen sorts of site. The learned potential PET-MAD relaxed the lowest, and r²SCAN chose among eight for a low energy, a clean gap, a small field in the channel and a usual density. The cell was aged until 47 anneals and pushes with PET-MAD proposed nothing that r²SCAN put 0.01 eV lower. r²SCAN then relaxed its atoms and its period. A real interface has many local structures, and this is only one.", "method": "XPS binding energies by ΔSCF in VASP 6.6.1, with plane waves to 420 eV and PAW potentials, in the screened hybrid HSE06, the meta-GGA r²SCAN and the GGA PBEsol, each self-consistent. A binding energy is the total energy with one core electron taken from one atom, less the ground state's, with the atoms held. The valence electrons relax about the hole. The hole is spherical and has no spin, and the other core electrons are frozen, so there are no multiplets, spin–orbit splittings, satellites or widths. The structures were relaxed beforehand in our DFT code's HSE06. The runs have the one k-point (¼, ¼, ¼). The electron leaves the cell, and the hole's periodic images are removed by this study's own solution of Komsa and Pasquarello's model, with the layers' calculated optical permittivities. That leaves a lone hole at its nearest interface, with the thick layer on each side going on for ever, and with any layer of under 8.5 Å between them as it is. No layer has free carriers. The defect has the lowest form that a search found near its site, from starts that were built by rule or proposed by learned potentials. It's named as it was built, and its bonds show what it became. Only a few of the added and near atoms have a hole. Most near ones were picked for a bond to an added atom or for the largest change of their potential in our DFT code, so they aren't typical. Each charge has the spin that a search for lower electronic states found in our DFT code, and keeps it with the hole. Of the charges that stayed at the defect, those given are up to three that HSE06 has lowest as the Fermi level crosses the gap of Si, with the one at its top, and the neutral one of a bare O vacancy. None under −4 was tried, and those over +4 only for some impurities and added protons. The defect's own images are removed by that model too, with static permittivities, and its cell is lined up with the clean stack at the far atoms. The PAW files are H, O and Si_GW. VASP's warning from BRMIX comes once, as a charged cell's run starts from neutral atoms' densities, and is harmless there. Where mixing didn't settle, a run went on by direct minimisation, and any error from FEXCP is that first try's.", "known_errors": "Against measurements, this study's HSE06 values (r²SCAN's at metals) were off on average by 0.32 eV (28.4%) in 55 shifts of atoms at interfaces or defects (with the right sign in 50 of the 51 of 0.3 eV or more), 0.33 eV (12.1%) in 16 shifts between layers (with the right sign in 16 of the 16 of 0.3 eV or more) and 0.42 eV (42% of a typical shift of 1 eV) in 38 lines counted from another element's or from a metal's Fermi level. Our marks are 25% with nine right signs in ten for each of the first two groups, and 0.5 eV for the third. By those, the first misses. Without GeO₂'s values, whose miss led us to change Ge's PAW file, the first group was 0.29 eV (26.6%) off, and the first misses. 49 more measured values have no calculated one. A measured peak's assignment to a bonding is itself often inferred, and some were measured on another shell, as Ga's and Ge's 3d. Of the shifts in the first two groups, Si's 36 were 0.20 eV (10.8%) off; O's 12 were 0.50 eV (32.1%) off. As a test of the frozen core, HSE06's shifts between gas molecules were set against all-electron ΔSCF in PySCF: Si 2p was, on average over 5 shifts, 0.26 eV (12%) too large; O 1s was, on average over 15 shifts, 0.02 eV (1%) off. In r²SCAN, a cell of twice the area moved six shifts in three clean stacks by up to 0.04 eV (4% of a shift of 1 eV), and a 4 × 4 mesh of k-points by up to 0.01. A shift between two layers includes this model's interface dipole. Its error can only be judged from the band offsets, which have the functional's own error too. In our DFT code's HSE06 its barrier for holes from Si into amorphous SiO₂, as a mean over its interfaces, is 0.81 eV (18%) under the median of 4 laboratories' measurements. Over this study's defects the size checks average 0.02, 0.03 and 0.07 eV at charges 0, ±1 and ±2 (about 9, 3 and 6% of the initial-state changes), though far-reaching forms have none. At ±3 and ±4, where few have one, the correction for the defect's images averages 0.4 eV (25%). No higher charge has one, so those are the least sure. ", "notes": ["An unpaired electron splits the lines of the atoms that it lies on, and the values are of the mean.", "No value is given where it wasn't run, as r²SCAN's hole had drawn electrons into an empty level. That is so in HSE06 for Si9 in charge +1 and Si9 in charge 0.", "No value is given where the hole pulls an empty level under the filled ones, and draws electrons into it, which sudden photoemission need not do. That is so in r²SCAN and PBEsol for Si9 in charge +1 and Si9 in charge 0."], "conventions": "A shift is positive where the binding energy is higher, and counts from a layer's mean line in the clean stack: Si 2p from that of the Si and O 1s from that of the amorphous SiO₂. A mean line is that of the layer's regular inner atoms, with their mean initial state and the mean screening of up to three of them. A shift's initial-state part is that of the core's Kohn–Sham level in the ground state, and its final-state part is the rest, which comes from how the hole is screened. Each binding energy is calculated as a difference from the same line in a gas, and put on an absolute scale by the measured Si 2p at 107.3 eV in SiH₄ (as given in Ozaki, arXiv:1607.05544, 2016) and O 1s at 539.9 eV in H₂O (as given in Huang, J. Chem. Theory Comput., 20, 7990, 2024). A shift uses no measured value. The valence edge of Si is its bulk's, at the layer's middle in the clean stack, in each functional's own bands, and a crystal's includes spin–orbit coupling. Its distance from this cell's last filled level is our DFT code's, with r²SCAN's for PBEsol. A measurement from the Fermi level is higher by that level's height over the edge. An IAO charge is an atom's charge in our DFT code's intrinsic atomic orbitals, in HSE06, without the hole. Atoms keep their numbers in the clean stack. A depth counts from the plane that divides two layers, which an interface's own atoms can lie on either side of. Both interfaces are Si(110) under SiO₂. Added atoms follow the last. A change is an atom's binding energy with the defect, less its own in the clean stack. Places in Å count from the defect's centre, with z across the layers. A size check is what a cell of twice the area, relaxed again, would add to a line's initial-state part, going by the potential at that atom in our DFT code's HSE06. The values don't include it.", "mean_lines_of_the_clean_stack": [{"line": "Si 2p", "layer": "Si", "inner_atoms": 91, "of_which_a_hole_counts_in_the_mean": 1, "shift_eV": "the zero", "Si 2p binding energy from the valence edge of Si, eV": {"HSE06": 99.14, "r²SCAN": 99.27, "PBEsol": 99.6}, "standard_deviation_of_their_initial_state_shifts_in_PBEsol_eV": 0.09, "slope_of_the_layer's_initial_state_shifts_along_z_in_PBEsol_eV_per_nm": -0.06, "part of the line that is screening by the other layers, in the continuum model, eV": 0.02}, {"line": "Si 2p", "layer": "amorphous SiO₂", "inner_atoms": 13, "of_which_a_hole_counts_in_the_mean": 3, "shift_eV": {"HSE06": 3.99, "r²SCAN": 4.12, "PBEsol": 3.74}, "Si 2p binding energy from the valence edge of Si, eV": {"HSE06": 103.14, "r²SCAN": 103.4, "PBEsol": 103.33}, "standard_deviation_of_their_initial_state_shifts_in_PBEsol_eV": 0.16, "slope_of_the_layer's_initial_state_shifts_along_z_in_PBEsol_eV_per_nm": 0.03, "part of the line that is screening by the other layers, in the continuum model, eV": -0.27}, {"line": "O 1s", "layer": "amorphous SiO₂", "inner_atoms": 29, "of_which_a_hole_counts_in_the_mean": 3, "shift_eV": "the zero", "O 1s binding energy from the valence edge of Si, eV": {"HSE06": 532.17, "r²SCAN": 532.49, "PBEsol": 532.66}, "standard_deviation_of_their_initial_state_shifts_in_PBEsol_eV": 0.17, "slope_of_the_layer's_initial_state_shifts_along_z_in_PBEsol_eV_per_nm": 0.03, "part of the line that is screening by the other layers, in the continuum model, eV": -0.3}], "the_same_atoms_in_the_clean_stack": [{"atom": "Si9", "place": "2.1 Å into the Si from interface 2", "bonds_angstrom": {"H122": 1.491, "Si17": 2.279, "Si7": 2.317, "Si8": 2.337}, "iao_charge": 0.11, "Si 2p shift, eV": {"HSE06": -0.06, "r²SCAN": -0.02, "PBEsol": -0.08}, "parts_of_PBEsol's_shift_eV": {"initial_state": -0.34, "final_state": 0.26}}, {"atom": "O173", "place": "0.5 Å into the amorphous SiO₂ from interface 2", "bonds_angstrom": {"Si152": 1.609, "Si118": 1.617}, "bond_angles_degrees": [123], "iao_charge": -0.9, "O 1s shift, eV": {"HSE06": -1.04, "r²SCAN": -1.05, "PBEsol": -1.03}, "parts_of_PBEsol's_shift_eV": {"initial_state": -0.14, "final_state": -0.89}}], "with_the_defect": [{"charge": "+1", "net_spin_moment_mu_B": 0, "Fermi levels at which our DFT code's HSE06 has it lowest of the charges that stayed at the defect, in eV over the valence edge of Si where that layer comes nearest, in a gap of 1.13 eV": [0.0, 0.22], "place": "2.6 Å into the Si from interface 2", "atoms_with_a_hole": [{"atom": "Si9", "which": "0.0 Å from the defect's centre", "place": "2.6 Å into the Si from interface 2", "bonds_angstrom": {"Si17": 2.224, "Si7": 2.293, "Si8": 2.303}, "bond_angles_degrees": [114, 122, 122], "iao_charge": 0.23, "size_check_eV": 0.02}, {"atom": "O173", "which": "3.5 Å from the defect's centre", "place": "0.4 Å into the amorphous SiO₂ from interface 2", "bonds_angstrom": {"Si152": 1.607, "Si118": 1.612}, "bond_angles_degrees": [123], "iao_charge": -0.9, "O 1s shift, eV": {"HSE06": -0.57, "r²SCAN": -0.65, "PBEsol": -0.67}, "parts_of_PBEsol's_shift_eV": {"initial_state": 0.29, "final_state": -0.96}, "change_eV": {"HSE06": 0.47, "r²SCAN": 0.4, "PBEsol": 0.35}, "parts_of_PBEsol's_change_eV": {"initial_state": 0.43, "final_state": -0.08}, "size_check_eV": 0.0}], "near_atoms_angstrom": {"Si9": [0.0, 0.0, 0.0], "Si17": [-1.8, 0.01, 1.31], "Si7": [1.04, 1.94, -0.65], "Si8": [1.26, -1.9, -0.31], "Si27": [-0.12, 0.06, 3.07], "Si118": [1.72, 1.19, -2.76], "O173": [1.7, -0.4, -3.02], "Si19": [2.64, 1.99, 1.13], "Si18": [2.7, -1.86, 1.46], "Si152": [2.56, -1.43, -2.14], "Si22": [-2.95, 2.03, 1.14], "Si21": [-2.97, -1.99, 1.19], "Si129": [-0.11, -3.75, -0.69], "Si35": [1.23, 2.01, 3.03], "Si30": [1.2, -1.89, 3.22], "Si114": [-0.28, 3.87, -0.91], "O168": [-0.83, -3.3, -2.08]}, "PBEsol's initial-state changes of the near atoms' lines, with no hole, eV": {"Si9 2p": 1.16, "Si17 2p": 0.67, "Si7 2p": 0.5, "Si8 2p": 0.5, "Si27 2p": 0.63, "Si118 2p": 0.4, "O173 1s": 0.43, "Si19 2p": 0.31, "Si18 2p": 0.34, "Si152 2p": 0.4, "Si22 2p": 0.33, "Si21 2p": 0.33, "Si129 2p": 0.31, "Si35 2p": 0.3, "Si30 2p": 0.31, "Si114 2p": 0.29, "O168 1s": 0.28}}, {"charge": "0", "net_spin_moment_mu_B": 1, "hirshfeld_spins_in_dft's_HSE06": {"Si9": 0.54}, "Fermi levels at which our DFT code's HSE06 has it lowest of the charges that stayed at the defect, in eV over the valence edge of Si where that layer comes nearest, in a gap of 1.13 eV": [0.23, 0.83], "place": "2.2 Å into the Si from interface 2", "atoms_with_a_hole": [{"atom": "Si9", "which": "0.0 Å from the defect's centre", "place": "2.2 Å into the Si from interface 2", "bonds_angstrom": {"Si17": 2.266, "Si7": 2.3, "Si8": 2.318}, "bond_angles_degrees": [108, 113, 115], "iao_charge": -0.01, "size_check_eV": 0.0}, {"atom": "O173", "which": "3.3 Å from the defect's centre", "place": "0.5 Å into the amorphous SiO₂ from interface 2", "bonds_angstrom": {"Si152": 1.609, "Si118": 1.617}, "bond_angles_degrees": [122], "iao_charge": -0.9, "O 1s shift, eV": {"HSE06": -1.06, "r²SCAN": -1.08, "PBEsol": -1.07}, "parts_of_PBEsol's_shift_eV": {"initial_state": -0.16, "final_state": -0.91}, "change_eV": {"HSE06": -0.02, "r²SCAN": -0.03, "PBEsol": -0.05}, "parts_of_PBEsol's_change_eV": {"initial_state": -0.02, "final_state": -0.03}, "size_check_eV": 0.0}], "near_atoms_angstrom": {"Si9": [0.0, 0.0, 0.0], "Si17": [-1.43, 0.04, 1.76], "Si7": [1.26, 1.91, -0.26], "Si8": [1.45, -1.81, 0.06], "Si118": [1.99, 1.23, -2.36], "O173": [2.0, -0.36, -2.65], "Si27": [0.06, 0.08, 3.56], "Si152": [2.8, -1.4, -1.73], "Si21": [-2.69, -1.92, 1.62], "Si22": [-2.68, 2.01, 1.58], "Si129": [0.15, -3.71, -0.27], "O225": [-2.81, -1.84, -1.69], "O168": [-0.61, -3.33, -1.67], "Si19": [2.82, 2.0, 1.53], "Si18": [2.87, -1.82, 1.85], "Si114": [-0.02, 3.87, -0.49], "O206": [-2.71, 2.62, -1.68]}, "PBEsol's initial-state changes of the near atoms' lines, with no hole, eV": {"Si9 2p": 0.11, "Si17 2p": 0.04, "Si7 2p": 0.02, "Si8 2p": 0.02, "Si118 2p": -0.02, "O173 1s": -0.02, "Si27 2p": 0.05, "Si152 2p": -0.01, "Si21 2p": -0.01, "Si22 2p": 0.0, "Si129 2p": -0.01, "O225 1s": 0.0, "O168 1s": -0.02, "Si19 2p": 0.0, "Si18 2p": 0.01, "Si114 2p": -0.01, "O206 1s": -0.01}}, {"charge": "−1", "net_spin_moment_mu_B": 0, "Fermi levels at which our DFT code's HSE06 has it lowest of the charges that stayed at the defect, in eV over the valence edge of Si where that layer comes nearest, in a gap of 1.13 eV": [0.83, 1.13], "place": "1.8 Å into the Si from interface 2", "atoms_with_a_hole": [{"atom": "Si9", "which": "0.0 Å from the defect's centre", "place": "1.8 Å into the Si from interface 2", "bonds_angstrom": {"Si17": 2.298, "Si7": 2.331, "Si8": 2.362}, "bond_angles_degrees": [96, 99, 102], "iao_charge": -0.28, "Si 2p shift, eV": {"HSE06": -1.53, "r²SCAN": -1.49, "PBEsol": -1.32}, "parts_of_PBEsol's_shift_eV": {"initial_state": -1.32, "final_state": 0.0}, "change_eV": {"HSE06": -1.47, "r²SCAN": -1.47, "PBEsol": -1.24}, "parts_of_PBEsol's_change_eV": {"initial_state": -0.98, "final_state": -0.26}, "size_check_eV": -0.01}, {"atom": "O173", "which": "3.3 Å from the defect's centre", "place": "0.5 Å into the amorphous SiO₂ from interface 2", "bonds_angstrom": {"Si152": 1.611, "Si118": 1.623}, "bond_angles_degrees": [120], "iao_charge": -0.9, "O 1s shift, eV": {"HSE06": -1.65, "r²SCAN": -1.64, "PBEsol": -1.56}, "parts_of_PBEsol's_shift_eV": {"initial_state": -0.64, "final_state": -0.92}, "change_eV": {"HSE06": -0.61, "r²SCAN": -0.59, "PBEsol": -0.53}, "parts_of_PBEsol's_change_eV": {"initial_state": -0.5, "final_state": -0.03}, "size_check_eV": 0.0}], "near_atoms_angstrom": {"Si9": [0.0, 0.0, 0.0], "Si17": [-1.03, 0.05, 2.05], "Si7": [1.47, 1.8, 0.16], "Si8": [1.63, -1.66, 0.43], "Si118": [2.28, 1.23, -1.93], "O173": [2.36, -0.34, -2.32], "O225": [-2.57, -1.87, -1.32], "O168": [-0.35, -3.36, -1.27], "Si152": [3.07, -1.38, -1.32], "Si21": [-2.37, -1.87, 2.02], "Si22": [-2.36, 1.98, 1.97], "Si129": [0.47, -3.66, 0.12], "Si3": [-1.5, -2.74, -2.19], "O206": [-2.45, 2.65, -1.3], "Si114": [0.3, 3.84, -0.1], "O162": [1.45, 1.79, -3.18], "Si27": [0.35, 0.09, 3.93]}, "PBEsol's initial-state changes of the near atoms' lines, with no hole, eV": {"Si9 2p": -0.98, "Si17 2p": -0.5, "Si7 2p": -0.49, "Si8 2p": -0.43, "Si118 2p": -0.43, "O173 1s": -0.5, "O225 1s": -0.34, "O168 1s": -0.35, "Si152 2p": -0.42, "Si21 2p": -0.37, "Si22 2p": -0.34, "Si129 2p": -0.36, "Si3 2p": -0.31, "O206 1s": -0.36, "Si114 2p": -0.34, "O162 1s": -0.37, "Si27 2p": -0.39}}], "agreement_of_the_functionals_on_the_changes": {"margin": 0.1, "all methods": {"on_each_atom's_sign": {"agree": 3, "disagree": 0, "too_close_to_tell": 1}, "on_each_pair's_order": {"agree": 6, "disagree": 0}}, "r²SCAN against HSE06": {"on_each_atom's_sign": {"agree": 3, "disagree": 0, "too_close_to_tell": 1}, "on_each_pair's_order": {"agree": 6, "disagree": 0}, "mean_difference": -0.015, "mean_absolute_difference_as_percent_of_the_mean_size": 3.9, "mean_absolute_difference_in_changes_between_atoms_as_percent_of_their_mean_size": 4.4}, "PBEsol against HSE06": {"on_each_atom's_sign": {"agree": 3, "disagree": 0, "too_close_to_tell": 1}, "on_each_pair's_order": {"agree": 6, "disagree": 0}, "mean_difference": 0.04, "mean_absolute_difference_as_percent_of_the_mean_size": 17.9, "mean_absolute_difference_in_changes_between_atoms_as_percent_of_their_mean_size": 18.1}}, "median minutes for one hole on 32 CPUs, with each functional starting from the last one's orbitals": {"PBEsol": 2.9, "r²SCAN": 3.9, "HSE06": 14.3}, "run_times": ["single points of the ground state in VASP, in PBEsol, then r²SCAN, then HSE06, 4 runs (229 to 230 atoms): 1,550 to 2,576 s each on 32 vCPUs (AMD EPYC, Intel Xeon).", "single points with a core hole in VASP, in PBEsol, then r²SCAN, then HSE06, 13 runs (229 to 230 atoms): 926 to 2,958 s each on 32 vCPUs (AMD EPYC).", "single points with a core hole in VASP, in PBEsol, then r²SCAN, 2 runs (229 atoms): 452 to 554 s each on 32 vCPUs (AMD EPYC, Intel Xeon)."]}